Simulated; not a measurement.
{"formula": "CsErZnSe3", "space_group": "Cmcm", "property": "point defect", "of": {"defect": "Cs vacancy"}, "method": {"name": "r²SCAN+rVV10 supercell at one k-point, searched from several starting structures in PBEsol, corrected for its size, and set against HSE06's band edges", "program": "VASP 6.6.1, with our DFT code for the band edges and the permittivity, and pydefect 0.10.1 for the correction", "known_error": "This sort of defect wasn't checked systematically, but donors' levels deeper than 0.1 eV were 0.4 eV from measured ones on average, and anion vacancies' 0.6 eV, and localised holes were up to 0.8 eV too deep; formation energies were 0.5 eV off for Schottky and Frenkel pairs, nearly all in halides, and a like calculation of neutral oxygen vacancies was 0.8 eV off."}, "notes": ["Charges from +1 to −1 were calculated, in a supercell of 48 atoms whose images lie 10.0 Å apart. There, at one mean-value k-point, away from Γ, VASP relaxed five defect structures with PBEsol, and then, with r²SCAN+rVV10, the best at each charge that the defect held. A relaxation stops, often at its first step in the second functional, once it is predicted to gain under 4 meV more in the first or 8 meV in the second, and that gain is counted. One that runs out of steps may have up to 50 meV left. The size correction (after Kumagai and Oba) uses a static permittivity of 6.7 to 12.3 by axis.", "The remaining notes are on the crystal's structure and ground state.", "Er is calculated as trivalent, with its 4f electrons held in the core, so their moment and levels are left out. Its PAW file is pslibrary's, regenerated with an added f projector that was set by agreement with VASP.", "The gap in r²SCAN+rVV10 is usually too narrow, but the 4f levels that are left out, above all Pr's and Tb's, can really lie inside a wide gap, and make the real one narrower still."], "caution": "Some of these results are doubtful; see the notes after them.", "structure": {"cell": {"a": 4.092, "b": 15.799, "c": 10.8}, "sites": [["Cs", "4c", 0, 0.2587, 0.25], ["Er", "4a", 0, 0, 0], ["Zn", "4c", 0, 0.5407, 0.25], ["Se", "4c", 0, 0.946, 0.25], ["Se", "8f", 0, 0.3817, 0.5564]], "relaxed_in": "r²SCAN+rVV10", "starting_structure": "a measured one from the Crystallography Open Database"}, "values": {"host_band_gap_eV": 3.05, "stable_charges": [0, -1], "further_charges_may_be_stable": true, "transition_levels": [{"charges": "0/-1", "above_valence_band_eV": 0.17, "below_conduction_band_eV": 2.87}], "formation_energy_with_fermi_level_at_valence_band_top_eV": {"0": 1.4, "-1": 1.57}, "formation_energy_with_fermi_level_in_mid_gap_eV": 0.05, "growth_for_these_energies": {"favours_the_defect": "most", "chemical_potentials_from_elements_at_0_K_eV": {"Cs": -2.83}, "in_equilibrium_with": ["elemental Se", "solid ZnSe from the Materials Project", "solid CsEr₃Se₅ from the Materials Project"]}, "opposite_growth": {"chemical_potentials_from_elements_at_0_K_eV": {"Cs": -1.29}, "in_equilibrium_with": ["elemental Zn", "solid CsErSe₂ (structure by analogy)", "solid Cs₂ZnSe₂ (structure by analogy)"], "adds_to_formation_energy_eV": 1.54}, "unpaired_electrons": {"0": 1, "-1": 0}}, "ground_state": {"method": "r²SCAN+rVV10", "program": "our DFT code", "energy_above_hull_meV_per_atom": 0, "magnetic_order_without_4f_moments": "none"}, "notes_on_the_results": {"notes": ["Aligned by the mean electrostatic potential, HSE06's valence-band top lies 0.29 eV below r²SCAN+rVV10's, and its conduction-band bottom 0.19 eV above r²SCAN+rVV10's, whose gap is 2.57 eV with the supercell's settings. The 4f electrons of Er are held in the core, so any band edge, level or trapping that they would bring is left out. Unless it is said below, a deep level stays put while those edges move, so its depth changes by that edge's shift.", "At the level (0/−1) the hole is localised on a single Se (one with 2 Cs, 2 Er and 1 Zn neighbours), though it is at the point of spreading. Its energy is taken from the orbital that it empties, in the distorted cell with that orbital filled, since r²SCAN would spread it out, and moves with the valence-band top from r²SCAN to HSE06. In our tests holes that spread this far over their neighbours came out 0.2 to 0.3 eV too deep in a cell of the usual size. So this acceptor may really be shallow. It isn't known whether the defect can turn positive, since no starting structure put a second hole into the first one's distortion.", "At a charge of −1, its 8 nearest Se (at first 3.60 to 3.84 Å away) move by under 0.05 Å on average, its 2 nearest Zn (at first 4.00 Å away) move by under 0.05 Å on average, and its 2 nearest Cs (at first 4.09 Å away) move about 0.2 Å inwards. At a charge of 0 the defect has the localised hole. 39% of its orbital is on one Se, with 17% in all on two more Se and 8% on one Er, up to 4.8 Å away. The first Se's bond to Zn, of 2.42 Å, lengthens by 0.17 Å, its 2 bonds to Er, of 2.81 Å, lengthen by between 0.12 and 0.21 Å, and its 2 bonds to Cs, of 3.60 to 3.82 Å, lengthen by between 0.14 and 0.17 Å.", "The following capture's numbers are only for information, and aren't settled, since the carrier is loosely trapped, and in GaN such a one's emission came out 0.8 eV too low. At a charge of 0 the defect can capture an electron from the conduction-band bottom, which frees 2.87 eV. The atoms then move, by 4.3 amu^½ Å in mass-weighted distance, and give 0.61 eV to phonons, so the emission peaks at 2.26 eV. Of that relaxation, 0.18 eV is the correction for the cell's size, mostly for the ions' polarisation beyond it. The motion and its forces are only those within the cell. By the forces that set off that motion, the phonons' mean energy is 20 meV, and so the Huang–Rhys factor is 30. That makes the band 0.26 eV wide at half its height in the cold, and 0.43 eV at 300 K. The two states' parabolas cross 2.1 eV up, which is the classical barrier to capture without light. Any error in HSE06's gap passes into these energies.", "With the Fermi level less than 1.48 eV below the conduction-band bottom its energy is below zero, so it would form until it had pushed the Fermi level back.", "HSE06 often makes so wide a gap too narrow, by a few tenths of an eV or, in the widest, by over 2 eV, so levels may lie further from one edge or both than is given, and one just inside the true gap may be missed. The edges' error also passes into the formation energies of charged states, and of those with a shallow or localised carrier."]}, "run_times": {"this_property": ["Our DFT code, r²SCAN single point, 2 runs (12 atoms): 16 s (48 k-points) and 25 s (120 k-points) on 4 vCPUs (Intel Xeon).", "Our DFT code, r²SCAN single point with band energies (12 atoms, 48 k-points, bands at 49 k-points): 9 s on 16 vCPUs (AMD EPYC).", "Our DFT code, r²SCAN single point with band energies (12 atoms, 48 k-points, bands at 8 k-points): 17 s on 4 vCPUs (Intel Xeon).", "Our DFT code, HSE06 single point with band energies (12 atoms, 48 k-points, bands at 1 k-point): 5.4 min on 16 vCPUs (Intel Xeon).", "Our DFT code, r²SCAN single point with band energies (12 atoms, 81 k-points, bands at 4 k-points): 59 s on 4 vCPUs (Intel Xeon).", "Our DFT code, r²SCAN DFPT Γ-point phonons, permittivity and Born charges with their ground state (12 atoms, 81 k-points, 768-point k-mesh for the field's response in a reduced basis): 32 min on 16 vCPUs (Intel Xeon).", "pydefect, finite-size charge corrections, 12 runs: 2 to 3 s each on 4 vCPUs (AMD EPYC), summing to 26 s.", "Its runs, timed or not, include those on the perfect crystal, and any on an element, but not those behind its hull of competing phases."]}}